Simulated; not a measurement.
{"formula": "Ba2Pd6InP", "space_group": "R-3m", "property": "Bader charges", "method": {"name": "r²SCAN, with Bader's analysis of the density", "program": "our DFT code", "known_error": "In our tests on over 100 crystals, our DFT code's and VASP's mean charges of an element differed by 0.01 e in the median, and by about 0.3 e at most, in perchlorates, where our DFT code's match a calculation with all the electrons."}, "notes": ["A Bader charge is not an oxidation state: in a salt it's usually smaller, and in an alloy it also counts how the atoms share the space.", "Our own script averages the atoms' charges, and gives any maximum of the density on a bond between two like atoms of a non-metal or metalloid to those atoms.", "Electrons between the atoms, as in an electride, count as an atom's unless the density has a maximum there."], "caution": "The crystal's structure or ground state is in some doubt; see the notes after the results.", "structure": {"cell": {"a": 6.494, "c": 18.349}, "sites": [["Ba", "6c", 0, 0, 0.2779], ["Pd", "18h", 0.1427, 0.8573, 0.1161], ["In", "3a", 0, 0, 0], ["P", "3b", 0, 0, 0.5]], "relaxed_in": "r²SCAN", "starting_structure": "a calculated one from the Alexandria database"}, "values": {"mean_charges_e": {"Ba": 1.34, "Pd": -0.48, "In": 0.38, "P": -0.19}, "mean_basin_volumes_Å3": {"Ba": 27.3, "Pd": 22.1, "In": 20.8, "P": 15.6}}, "ground_state": {"method": "r²SCAN", "program": "our DFT code", "energy_above_hull_meV_per_atom": 20, "magnetic_order": "none"}, "notes_on_the_results": {"notes": ["The remaining notes are on the crystal's structure and ground state.", "The ground state's bands, in r²SCAN, touch or overlap only slightly, and that functional can close a real gap."]}, "run_times": {"this_property": ["Our DFT code, r²SCAN single point with Bader charges (10 atoms, 432 k-points): 27 s on 4 vCPUs (AMD EPYC)."]}}